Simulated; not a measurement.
{"formula": "FePd3Au", "space_group": "C2/c", "property": "magnetic ground state among collinear orders", "method": {"name": "r²SCAN", "program": "dft", "known_error": "On metals of V to Ni other than oxides and halides in our tests, it told rightly whether a magnet has a net moment or is an antiferromagnet in 82 of 96, made strong magnets' net moments 14% too large on average, and gave moments to 13 of 22 that have no magnetic order. Its competing phases and elements may have used any of our builds. Put on one zero, their energies agreed within 0.13 meV per atom in nine of ten, but about one magnetic run in fifty ended in another state."}, "notes": ["The moments are spins alone, and a site's is that within a sphere whose radius is about 0.4 of its atom's shortest bond.", "A label such as Pd1 counts that element's sites, in the structure's order.", "The values with spin–orbit coupling rest on a further run, with no atom moved and the spins started along c. All the others leave it out.", "Moments that are too large can reverse the polarisation's sign, as they do in iron.", "r²SCAN puts the magnetic metals Cr, Fe and Co too low in energy beside many of their compounds, so one that has been made can seem unstable, most of all where that element is among its competing phases.", "In our tests r²SCAN made most magnetic metals' net moments too large, a few by over half. A weak moment can be several times too large, and even a large one may not be real."], "caution": "Some of these results are doubtful; see the notes after them.", "values": {"magnetic_order": "ferromagnetic", "kind_of_order_is_decided_in_this_method": true, "net_moment_μB_per_formula_unit": 4.09, "magnetisation_T": 0.63, "site_moments_μB": {"Fe": 3.53, "Pd1": 0.2, "Pd2": 0.22, "Pd3": 0.22, "Au": 0.05}, "spin_polarisation_at_fermi_level_percent": -52, "with_spin_orbit": {"sizes_of_spin_moments_μB": {"Fe": 3.52, "Pd": 0.21}, "net_spin_moment_μB_per_formula_unit": 4.07}, "without_it_on_the_same_k_points": {"sizes_of_spin_moments_μB": {"Fe": 3.53, "Pd": 0.21}, "net_spin_moment_μB_per_formula_unit": 4.08}, "list_of_orders": [{"order": "parallel spins", "energy_meV_per_magnetic_atom": 0}, {"order": "spins opposed in none of the Fe–Fe pairs at 4.01 Å, all at 4.71 Å and all at 7.33 Å", "energy_meV_per_magnetic_atom": 44}, {"order": "spins opposed in 1/4 of the Fe–Fe pairs at 4.01 Å, 1/4 at 4.71 Å and half at 7.33 Å", "energy_meV_per_magnetic_atom": 49}, {"order": "spins opposed in half of the Fe–Fe pairs at 4.01 Å, none at 4.71 Å and half at 7.33 Å", "energy_meV_per_magnetic_atom": 75}, {"order": "spins opposed in all of the Fe–Fe pairs at 4.01 Å, none at 4.71 Å and all at 7.33 Å", "energy_meV_per_magnetic_atom": 84}]}, "structure": {"cell": {"a": 4.776, "b": 13.852, "c": 4.777, "beta": 108.14}, "sites": [["Fe", "4e", 0, 0.1466, 0.25], ["Pd", "4e", 0, 0.5525, 0.25], ["Pd", "4e", 0, 0.7504, 0.25], ["Pd", "4e", 0, 0.9503, 0.25], ["Au", "4e", 0, 0.3485, 0.25]], "relaxed_in": "r²SCAN", "starting_structure": "a calculated one from the Alexandria database"}, "ground_state": {"method": "r²SCAN", "program": "dft", "energy_above_hull_meV_per_atom": 31}, "notes_on_the_results": {"notes": ["By their coarse meshes of k-points, the list's energies can be several meV off.", "The polarisation is averaged over about 0.1 eV, and is negative since it favours the minority spin.", "This is the lowest state found from 12 collinear starts. The list's distances and energies, per Fe, are from rougher runs with fewer k-points, on the structure relaxed from parallel spins. With the two compared states relaxed and with the full k-points, the best other state lies 42 meV per Fe higher. The list leaves out further states, from +83 up."]}}